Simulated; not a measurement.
{"formula": "LuIr", "space_group": "Pm-3m", "property": "relaxed structure and ground state", "method": {"name": "RPBE", "program": "dft", "in_general": "The crystal is relaxed with density functional theory in a plane-wave PAW code, using RPBE, a GGA functional, with spin. DFT starts from a learned potential's guess (PET-MAD or PET-OMat) where that lies near the starting structure, and from the starting structure too where the guess goes far. A few collinear magnetic orders are tried wherever a moment survives, and the relaxation keeps the starting symmetry unless such an order lowers it. All this is at 0 K, for perfectly ordered crystals, without zero-point energy, spin–orbit coupling, a Hubbard U or long-range dispersion forces."}, "values": {"volume_Å3_per_atom": 19.43, "density_g_per_cm3": 15.69, "formation_energy_eV_per_atom": -0.871, "band_gap_eV": 0.0, "magnetic_order": "none"}, "structure": {"cell": {"a": 3.387}, "sites": [["Lu", "1a", 0, 0, 0], ["Ir", "1b", 0.5, 0.5, 0.5]], "relaxed_in": "RPBE", "starting_structure": "a measured one from the Crystallography Open Database", "before_relaxation": {"space_group": "Pm-3m", "cell": {"a": 3.332}, "sites": [["Lu", "1a", 0, 0, 0], ["Ir", "1b", 0.5, 0.5, 0.5]]}}, "measured": ["Measured at an unlisted temperature: a = 3.332 Å (Dwight et al., Acta Crystallographica 18, 835, 1965; COD 2310895). The relaxed volume is 5.0% larger."], "notes_on_the_results": {"notes": ["Relaxed LuIr: space group Pm-3m, 2 atoms in the primitive cell, 19.43 Å³ per atom, 15.69 g/cm³", "Neighbours: Lu has 8 Ir at 2.93 Å and 6 Lu at 3.39 Å. Ir has 8 Lu at 2.93 Å and 6 Ir at 3.39 Å.", "Formation energy: −0.871 eV per atom, from hcp Lu (space group P6_3/mmc) and fcc Ir (space group Fm-3m).", "Magnetism: no moments. No lower state came from starting with parallel spins. The first, coarse run had moments, which died in the relaxation.", "Band gap (RPBE): none, so it is a metal. The density of states at the Fermi level, averaged over about 0.1 eV, is 0.37 per eV per atom."]}, "run_times": {"this_calculation": ["RPBE single point, 4 runs (2 atoms): from 2 s (1,372 k-points, light settings) to 3 s (1,372 k-points, spin-polarised, light settings) on 4 vCPUs (AMD EPYC), summing to 10 s.", "RPBE relaxation, 3 runs (2 atoms): from 10 s (5,488 k-points, 4 steps) to 37 s (2,916 k-points, spin-polarised, 6 steps) on 4 vCPUs, summing to 82 s.", "RPBE single point with band energies (2 atoms, 1,024 k-points, bands at 190 k-points): 4 s on 4 vCPUs (AMD EPYC).", "Together these used 6.4 vCPU-minutes."]}}